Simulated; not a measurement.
{"formula": "Ba3AgPuS6", "space_group": "R-3c", "property": "electric field gradients and quadrupole couplings", "method": {"name": "r²SCAN+rVV10", "program": "dft", "known_error": "In our tests on 74 crystals, none a known magnet or with a U, 83 quadrupole couplings lay typically 10% from the measured ones, but small ones can be far off, and in four salts with nearly degenerate d orbitals Fe's Mössbauer splittings were mostly 1.6 to 3 times too large."}, "notes": ["The gradients are for atoms at rest. Vzz is the tensor's principal value of largest size. A coupling is the size of eQVzz/h, for the isotope's tabulated quadrupole moment Q (Stone, IAEA, INDC(NDS)-0833, 2021).", "Spin–orbit coupling is left out, which can move the gradients at and beside Pu. In our tests it moved some heavy elements' by next to nothing, and Bi's in Bi₂Se₃ by over half.", "The gradients are those of the magnetic state, whose order, uneven filling of the orbitals or slight distortion can give a site a gradient or an asymmetry that the structure's symmetry forbids. Where it makes a site's atoms differ, the largest is given. An NQR line leaves out the hyperfine field of that order, which would split it.", "The remaining notes are on the crystal's structure and ground state.", "A partly filled 5f shell has several states in r²SCAN, and a calculation can end in one that is up to 0.1 eV per atom above the lowest, with another gap and another ranking of the magnetic orders.", "r²SCAN puts the filled 5f levels of plutonium too high and the empty ones too low, so the real gap may be much wider than r²SCAN's.", "r²SCAN+rVV10 can choose the wrong magnetic order, or give one to a crystal that really has none."], "caution": "Some of these results are doubtful; see the notes after them.", "values": {"sites": {"Ag": {"Vzz_1e21_V_per_m2": -2.07, "asymmetry": 0.0}, "Ba": {"Vzz_1e21_V_per_m2": -5.56, "asymmetry": 0.98, "isotope": "137Ba", "quadrupole_coupling_size_MHz": 31.7, "highest_NQR_line_MHz": 18.2}, "Pu": {"Vzz_1e21_V_per_m2": null}, "S": {"Vzz_1e21_V_per_m2": 1.99, "asymmetry": 0.64, "Vzz_axis": "at 50° to its shortest bond (to Pu)", "isotope": "33S", "quadrupole_coupling_size_MHz": 3.34, "highest_NQR_line_MHz": 1.78}}}, "structure": {"cell": {"a": 12.175, "c": 13.848}, "sites": [["Ag", "6a", 0, 0, 0.25], ["Ba", "18e", 0.3744, 0, 0.25], ["Pu", "6b", 0, 0, 0], ["S", "36f", 0.0262, 0.1844, 0.3895]], "relaxed_in": "r²SCAN+rVV10", "starting_structure": "a guess, made by putting other elements into another crystal's structure, and relaxing or resizing it with learned potentials"}, "ground_state": {"method": "r²SCAN+rVV10", "program": "dft", "energy_above_hull_meV_per_atom": 41, "magnetic_order": "antiferromagnetic"}, "notes_on_the_results": {"notes": ["In 10²¹ V/m², Vzz comes out as +1.19 (asymmetry 0.00) at Pu. That isn't given as a value, since the f shell may be partly filled, and this calculation can't be relied on for which of its orbitals are filled.", "By Löwdin's projections, S's p orbital along the axis of Vzz holds 1.52 electrons, and the two across it 1.56 each on average. These counts move charge from anions to cations, so they compare only between sites with like neighbours, and to about 0.03 electron. In our tests an imbalance of under 0.2 electron followed the gradient poorly.", "Where the asymmetry is near 1, Vzz's sign and axis say little.", "The remaining notes are on the crystal's structure and ground state.", "The ground state's moments on plutonium are the spins alone, without the orbital moments that spin–orbit coupling brings. The real moments on plutonium, and their order, may be quite different, or they may vanish."]}, "run_times": {"this_property": ["r²SCAN+rVV10 single point with electric field gradients (22 atoms, 80 k-points, spin-polarised): 1.8 min on 16 vCPUs (Intel Xeon).", "r²SCAN+rVV10 single point (22 atoms, 80 k-points, spin-polarised): 1.8 min on 16 vCPUs (Intel Xeon).", "Together these used 58 vCPU-minutes."]}}